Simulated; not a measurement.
{"formula": "AgHgI3", "space_group": "C2/m", "property": "orbital make-up of the electronic states", "method": {"name": "r²SCAN+rVV10, with Löwdin's projections of the states", "program": "our DFT code", "known_error": "In our tests on 61 crystals, our DFT code and VASP agreed within 0.05 eV on a centre and 1 point on a share nine times in ten, but another choice of orbitals often changes a share by 10 to 60% of itself, and typically moves a centre by 0.1 eV, or by 0.3 for an early metal's d and 0.7 for a metal's p."}, "notes": ["Our DFT code projects the states on free atoms' orbitals, made orthogonal by Löwdin's method, and our own script averages over energy, so counts and shares are approximate.", "A shell's centre is the mean energy of the middle 80% of its filled states, over all its element's atoms, and its marks are the means around their 10% and 90% points. Its count includes its share of the bonds, so a formally empty shell has one too.", "Energies are from the valence-band top, and states are counted down to −12 eV, or −17 for Hg 5d and I 5p. A shell may have gaps between its marks, so its centre is a mean and needn't be a level. Weight in a distant band can pull a mark far out, and the centre too.", "The shares of the highest filled and the lowest empty state are means over any states that are degenerate with them. Those within 0.3 eV can differ, since a flatter band nearby can outweigh that state.", "These states are calculated without spin–orbit coupling, which would split Hg 5d and I 5p.", "The remaining notes are on the crystal's structure and ground state.", "r²SCAN+rVV10 puts Cu's and Ag's filled d levels too high, so such a compound's gap is typically 1 to 2 eV too narrow, and can close."], "caution": "Some of these results are doubtful; see the notes after them.", "values": {"filled_shells": {"Ag 4d": {"electrons_per_atom": 9.9, "centre_eV": -3.0, "lower_mark_eV": -3.8, "upper_mark_eV": -1.4}, "Hg 5d": {"electrons_per_atom": 10.0, "centre_eV": -6.66, "lower_mark_eV": -6.9, "upper_mark_eV": -5.8}, "I 5p": {"electrons_per_atom": 5.4, "centre_eV": -2.16, "lower_mark_eV": -4.5, "upper_mark_eV": -0.7}}, "shares_within_0.3_eV_of_the_valence_band_top_percent": {"I 5p": 78, "Ag 4d": 20, "Hg 5d": 1, "the rest": 1}, "shares_within_0.3_eV_of_the_conduction_band_bottom_percent": {"I 5p": 37, "the rest": 62}, "shares_of_the_highest_filled_state_percent": {"I 5p": 79, "Ag 4d": 19, "Hg 5d": 2}, "shares_of_the_lowest_empty_state_percent": {"I 5p": 32, "the rest": 67}}, "structure": {"cell": {"a": 14.518, "b": 4.329, "c": 11.726, "beta": 94.18}, "sites": [["Ag", "4i", 0.1638, 0, 0.3897], ["Hg", "4i", 0.4299, 0, 0.2078], ["I", "4i", 0.1365, 0, 0.9289], ["I", "4i", 0.3635, 0, 0.4292], ["I", "4i", 0.3761, 0, 0.7693]], "relaxed_in": "r²SCAN+rVV10", "starting_structure": "a calculated one from the Alexandria database"}, "ground_state": {"method": "r²SCAN+rVV10", "program": "our DFT code", "energy_above_hull_meV_per_atom": 28, "magnetic_order": "none"}, "notes_on_the_results": {"notes": ["The rest of the states lies in shells that aren't named, such as most elements' outer s, or in no orbital, as between the atoms. At the conduction-band bottom it is so large that the named shells are a poor description. Most metals' empty p shells aren't projected on, so their neighbours' counts and shares take in part of that weight."]}, "run_times": {"this_property": ["Our DFT code, r²SCAN+rVV10 single point with density of states (10 atoms, 108 k-points, 980-point k-mesh for the density of states): 81 s on 16 vCPUs (Intel Xeon)."]}}